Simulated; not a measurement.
{"material": "Fm-3m HfO₂(111), distorted by relaxation, on P6₃/mmc Ru(0001)", "what": "A dielectric film's permittivity, and the inverse capacitance of its ideal interface, calculated in r²SCAN+rVV10", "check_against_measurements": "The interface capacitance from this method failed its check against measurements, so it is only an ideal, abrupt interface's and shouldn't be taken for a real device's. On six measured capacitors it did worse than guessing, being about 60 m²/F too low for two of amorphous Al₂O₃, for which sapphire stood in, and from 7 too low to 9 too high for the others. The permittivities were far better than guessing, but also missed the bars that were set beforehand: the static one through a few crystals with soft modes, and the electronic one narrowly.", "cell": {"method": "Both lattices are from r²SCAN+rVV10 in VASP, and the electrode is strained to fit the film. This is the pair's smallest fit, whose faces needn't be those that would grow. The learned potential PET-MAD, with D3's dispersion, relaxed 32 placings and chose the endings and how the two lie. r²SCAN+rVV10 in our DFT code then relaxed the stack to 0.01 eV/Å, within any symmetry that it nearly had, and with the electrode's last 3 Å held where that potential left it. The DFT runs have no spin. It wasn't searched for unstable modes, and nothing tests whether the two would react.", "film": {"bulk_lattice_lengths_A": [5.038, 5.038, 5.038], "atoms": 96, "thickness_between_outer_atoms_A": 22.5, "plane_at_the_interface_before_relaxing": "4 O"}, "electrode": {"bulk_lattice_lengths_A": [2.699, 2.699, 4.267], "atoms": 42, "thickness_between_outer_atoms_A": 10.6, "plane_at_the_interface_before_relaxing": "7 Ru", "strain_in_the_plane": "−0.2% and −0.2%"}, "shortest_distance_across": "2.20 Å, from the electrode's Ru to the film's O"}, "warnings": ["Some of these results are doubtful; see the notes after them."], "definitions": "The permittivity is along the film's normal. For a film of thickness t, 1/C per area is t/(ε ε₀) plus this one interface's inverse capacitance, and a capacitor's other interface adds its own. t counts from where the film would begin if all its atoms had the density of its middle, and each Å by which that plane is moved into the film adds 11.29/ε m²/F. A negative value only means that the film acts thinner than t. The added oxide thickness is the same quantity in Å of SiO₂. The electrode's imperfect screening is included. A small part of that, the Fermi level's rise within its bands, was worked out from its levels outside the program. Here t counts from 1.25 Å above the electrode's highest atom. Our DFT code's own output counts t from the input's dielectric_boundary, midway between the two sides, and lacks that small part, so it prints another value.", "with_relaxed_ions": {"method": "r²SCAN+rVV10, on 4×4 k-points with 0.15 eV of Gaussian smearing. A charged sheet over the film draws in 3×10¹² electrons per cm², and the values come from a straight line through the potential's change in the film. The ions relax in its field, at 0 K, with the film free along its normal and in shear but clamped in its plane. Constant forces cancel those that the first relaxation left.", "program": "Our DFT code (PAW, 500 eV)", "known_error": "The permittivity was a median of 4% from measurements at room temperature, on 39 crystals, but four of the five measured above 30 came out 18 to 110% too high. The inverse capacitance failed its check, and in trials on about 40 stacks a thicker film, a tighter relaxation or an electrode's finer k-mesh moved it by up to 0.8 m²/F, but for one that then fell into another structure.", "warnings": ["Some of these results are doubtful; see the notes after them."], "errors_from_the_lines_bend_and_any_leak_alone": {"permittivity": 0.7, "inverse_capacitance_m2_per_F": 0.07}, "static_permittivity": 37.5, "inverse_interface_capacitance_m2_per_F": -0.2, "added_oxide_thickness_A": -0.1, "notes_on_the_results": {"warnings": ["The gate stack's results may be inaccurate because the permittivity varies by 1.8% near the middle of the film. Use a thicker film of one material.", "So high a permittivity rests on a soft mode, and is very sensitive to the lattice and the temperature."]}}, "with_frozen_ions": {"method": "r²SCAN+rVV10, on 4×4 k-points with 0.15 eV of Gaussian smearing. A charged sheet over the film draws in 3×10¹² electrons per cm², and the values come from a straight line through the potential's change in the film. The ions are frozen.", "program": "Our DFT code (PAW, 500 eV)", "known_error": "The permittivity was 5% too high on average, against 36 measured crystals. This inverse capacitance wasn't compared with measurements. A k-mesh twice as fine moved it by up to 0.3 m²/F on ten electrodes. VASP repeated it within 0.5 on five of the six stacks that had a value in both codes.", "errors_from_the_lines_bend_and_any_leak_alone": {"permittivity": 0.006, "inverse_capacitance_m2_per_F": 0.04}, "electronic_permittivity": 4.82, "inverse_interface_capacitance_m2_per_F": -1.2, "added_oxide_thickness_A": -0.4}, "bulk_crystal": {"method": "The dielectric response of the film's bulk crystal in r²SCAN+rVV10, along the film's normal, at 0 K and in a fixed cell", "program": "our DFT code", "known_error": "Against measurements, the electronic value was 5% too high on average (41 crystals). The static one was a median of 5% off (43), but up to 60% too high where a mode is soft, and over three times too high in rutile.", "pressure_at_this_lattice_GPa": 1.4, "static_permittivity": 31.9, "electronic_permittivity": 4.93}, "structure": {"about": "As relaxed above. The first 96 atoms are the film's.", "cell_in_the_plane_A": [[7.125, 0.0], [-3.562, 6.17]], "symbols": "O Hf O O Hf O O Hf O O Hf O O Hf O O Hf O O Hf O O Hf O O Hf O O Hf O O Hf O O Hf O O Hf O O Hf O O Hf O O Hf O O Hf O O Hf O O Hf O O Hf O O Hf O O Hf O O Hf O O Hf O O Hf O O Hf O O Hf O O Hf O O Hf O O Hf O O Hf O O Hf O Ru Ru Ru Ru Ru Ru Ru Ru Ru Ru Ru Ru Ru Ru Ru Ru Ru Ru Ru Ru Ru Ru Ru Ru Ru Ru Ru Ru Ru Ru Ru Ru Ru Ru Ru Ru Ru Ru Ru Ru Ru Ru", "positions_A": "1.66 0.96 40.73; 0.00 2.04 39.91; -3.57 6.17 39.03; 0.00 2.24 37.81; 3.56 6.17 37.00; 1.65 0.95 36.32; 0.00 0.00 34.57; 1.78 1.03 34.05; 0.00 2.23 33.37; 1.59 0.92 31.92; 0.00 2.06 31.10; 0.00 0.00 30.19; 0.00 2.27 28.97; 0.00 0.00 28.17; 1.63 0.94 27.46; 0.00 0.00 25.69; 1.77 1.03 25.19; 0.00 2.23 24.51; 1.59 0.92 23.07; -0.01 2.07 22.24; 3.56 6.17 21.33; -0.02 2.34 20.12; 3.56 6.17 19.32; 1.62 1.01 18.71; 0.00 4.11 40.58; -1.81 5.15 39.91; -1.91 3.02 39.20; -1.63 5.05 37.81; 5.34 3.09 37.01; 0.00 4.11 36.11; -1.97 2.98 34.87; 0.00 4.11 34.08; -1.64 5.06 33.37; 0.00 4.11 31.60; -1.78 5.14 31.10; -1.93 3.00 30.42; -1.60 5.04 28.97; -1.79 3.08 28.14; 0.00 4.11 27.24; -1.97 2.98 26.02; 0.00 4.11 25.22; -1.64 5.06 24.51; 0.00 4.11 22.75; -1.78 5.14 22.24; 5.19 3.00 21.57; -1.54 5.02 20.12; 5.32 3.08 19.30; 0.00 4.11 18.19; 5.46 0.96 40.73; 3.56 2.06 39.88; 0.00 6.31 39.20; 3.56 2.06 37.58; 0.00 6.17 37.01; 5.47 0.95 36.32; 3.56 0.21 34.87; 5.34 1.03 34.05; 3.56 2.06 33.14; 5.52 0.92 31.92; 3.56 2.06 31.12; 3.56 0.17 30.42; 3.56 2.06 28.65; 3.56 0.00 28.14; 5.49 0.94 27.46; 3.56 0.22 26.02; 5.34 1.03 25.19; 3.56 2.06 24.29; 5.53 0.92 23.07; 3.56 2.06 22.28; 3.56 0.17 21.57; 3.56 2.06 19.83; 3.56 0.02 19.30; 5.44 0.90 18.71; 3.56 4.25 40.73; 1.80 5.15 39.91; 1.90 3.02 39.20; 1.62 5.05 37.81; 1.78 3.09 37.01; 3.56 4.27 36.32; 1.96 2.98 34.87; 3.56 4.11 34.05; 1.63 5.06 33.37; 3.56 4.33 31.92; 1.77 5.14 31.10; 1.92 3.00 30.42; 1.59 5.04 28.97; 1.78 3.08 28.14; 3.56 4.29 27.46; 1.96 2.98 26.02; 3.56 4.12 25.19; 1.63 5.06 24.51; 3.56 4.33 23.07; 1.77 5.14 22.24; 1.92 2.99 21.57; 1.54 4.99 20.12; 1.79 3.07 19.30; 3.62 4.26 18.71; 3.05 3.53 6.00; 1.52 3.82 8.05; 3.05 3.53 10.19; 1.52 3.82 12.33; 3.04 3.53 14.47; 1.50 3.79 16.50; 0.50 2.65 6.00; -1.02 2.94 8.05; 0.50 2.65 10.18; -1.02 2.94 12.33; 0.52 2.63 14.44; -1.03 2.97 16.50; 2.54 0.88 6.00; 1.01 1.18 8.05; 2.54 0.88 10.19; 1.01 1.16 12.33; 2.54 0.87 14.47; 1.09 1.17 16.57; 5.08 1.76 6.00; 3.56 2.06 8.05; 5.08 1.76 10.19; 3.56 2.06 12.34; 5.09 1.77 14.47; 3.56 2.06 16.48; 7.12 0.00 6.00; 5.59 0.29 8.05; 7.12 0.00 10.18; 5.61 0.30 12.33; 7.12 0.00 14.52; 5.56 0.36 16.57; -1.53 4.41 6.00; 4.07 4.70 8.05; -1.53 4.41 10.18; 4.06 4.71 12.33; -1.55 4.40 14.44; 4.02 4.64 16.57; 1.01 5.29 6.00; -0.51 5.58 8.05; 1.01 5.29 10.18; -0.51 5.58 12.33; 1.02 5.31 14.44; -0.48 5.57 16.50"}, "notes_on_the_results": {"warnings": ["In the film's middle, bonds have changed by 0.10 Å rms and the spacing by +1.4%. So it is no longer quite the named crystal."]}, "run_times": ["structure search with the learned potential PET-MAD and D3 (138 atoms): 253 s on 16 vCPUs (Intel Xeon).", "r²SCAN+rVV10 relaxation of the stack in our DFT code (138 atoms): 488 s on 16 vCPUs (AMD EPYC).", "r²SCAN+rVV10 gating of the stack with frozen ions in our DFT code (138 atoms): 556 s on 16 vCPUs (AMD EPYC).", "r²SCAN+rVV10 gating of the stack with relaxed ions in our DFT code (138 atoms): 1,018 s on 32 vCPUs (AMD EPYC).", "r²SCAN+rVV10 dielectric response of the bulk crystal in our DFT code (3 atoms): 16 s on 16 vCPUs (AMD EPYC)."]}